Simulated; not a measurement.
{"formula": "FeGaF5", "space_group": "C2/m", "property": "orbital make-up of the electronic states", "method": {"name": "r²SCAN+U (U = 2.5 eV on Fe), with Löwdin's projections of the states", "program": "our DFT code", "known_error": "In our tests on eleven compounds of Cr to Ni, VASP's U, which acts on other orbitals than our DFT code's, gave the d states 1 to 9 points more of the valence edge, in one made the lowest empty state another band's, and moved the d states' centre up by up to 0.4 eV and the anion's p down by up to 0.6 in the five where those were compared, while another choice of orbitals often changes a share by 10 to 60% of itself."}, "notes": ["Our DFT code projects the states on free atoms' orbitals, made orthogonal by Löwdin's method, and our own script averages over energy, so counts and shares are approximate.", "A shell's centre is the mean energy of the middle 80% of its filled states, over all its element's atoms, and its marks are the means around their 10% and 90% points. Its count includes its share of the bonds, so a formally empty shell has one too.", "What a shell has below the lowest energy that is counted, as in the 2s bands of N, O and F, is left out, so its count can be short.", "Energies are from the valence-band top, and states are counted down to −12 eV, or −17 for Ga 4s. A shell may have gaps between its marks, so its centre is a mean and needn't be a level. Weight in a distant band can pull a mark far out, and the centre too.", "The U lowers the filled states of the shell that it acts on and raises the empty ones, so these figures depend on its size.", "The shares of the highest filled and the lowest empty state are means over any states that are degenerate with them. Those within 0.3 eV can differ, since a flatter band nearby can outweigh that state.", "The remaining notes are on the crystal's structure and ground state.", "In our tests on five chlorides and bromides, the gap in r²SCAN with a U was up to 1.5 eV too narrow. We have tested no fluoride, whose gap may be several eV too narrow.", "r²SCAN+U can choose the wrong magnetic order, or give one to a crystal that really has none.", "With a U, an order of the d orbitals can distort a crystal far more than it really does."], "caution": "Some of these results are doubtful; see the notes after them.", "structure": {"cell": {"a": 9.65, "b": 3.709, "c": 6.259, "beta": 128.48}, "sites": [["Fe", "2a", 0, 0, 0], ["Ga", "2d", 0, 0.5, 0.5], ["F", "2c", 0, 0, 0.5], ["F", "4i", 0.2525, 0, 0.2934], ["F", "4i", 0.4752, 0, 0.1754]], "relaxed_in": "r²SCAN+U (U = 2.5 eV on Fe)", "starting_structure": "a calculated one from the Alexandria database"}, "values": {"filled_shells": {"Fe 3d": {"electrons_per_atom": 6.1, "centre_eV": -3.11, "lower_mark_eV": -5.9, "upper_mark_eV": -0.2}, "Ga 4s": {"electrons_per_atom": 0.4, "centre_eV": -8.65, "lower_mark_eV": -9.3, "upper_mark_eV": -6.1}, "Ga 4p": {"electrons_per_atom": 0.5, "centre_eV": -6.33, "lower_mark_eV": -7.9, "upper_mark_eV": -4.4}, "F 2p": {"electrons_per_atom": 5.6, "centre_eV": -4.79, "lower_mark_eV": -7.1, "upper_mark_eV": -3.4}}, "shares_within_0.3_eV_of_the_valence_band_top_percent": {"Fe 3d": 96, "F 2p": 3, "the rest": 1}, "shares_within_0.3_eV_of_the_conduction_band_bottom_percent": {"Ga 4s": 33, "F 2p": 4, "Fe 3d": 4, "Ga 4p": 2, "the rest": 57}, "shares_of_the_highest_filled_state_percent": {"Fe 3d": 95, "F 2p": 4, "the rest": 1}, "shares_of_the_lowest_empty_state_percent": {"Ga 4s": 34, "Fe 3d": 3, "F 2p": 2, "the rest": 61}}, "ground_state": {"method": "r²SCAN+U", "program": "our DFT code", "energy_above_hull_meV_per_atom": 27, "magnetic_order": "antiferromagnetic"}, "notes_on_the_results": {"notes": ["The rest of the states lies in shells that aren't named, such as most elements' outer s, or in no orbital, as between the atoms. At the conduction-band bottom it is so large that the named shells are a poor description. Most metals' empty p shells aren't projected on, so their neighbours' counts and shares take in part of that weight.", "The remaining notes are on the crystal's structure and ground state.", "The crystal's relaxation began in space group C2/c with 14 atoms in the primitive cell, and ended within 0.03 Å of the higher symmetry of space group C2/m.", "The electrons with a U may settle in several states, and this is the lowest that a search found in this cell."]}, "run_times": {"this_property": ["Our DFT code, r²SCAN+U single point with density of states (28 atoms, 72 k-points, 648-point k-mesh for the density of states, spin-polarised): 4.0 min on 16 vCPUs (AMD EPYC)."]}}